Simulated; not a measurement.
{"formula": "PbCuPuS3", "space_group": "P2_1/m", "property": "orbital make-up of the electronic states", "method": {"name": "r²SCAN, with Löwdin's projections of the states", "program": "our DFT code", "known_error": "In our tests on 61 crystals, our DFT code and VASP agreed within 0.05 eV on a centre and 1 point on a share nine times in ten, but another choice of orbitals often changes a share by 10 to 60% of itself, and typically moves a centre by 0.1 eV, or by 0.3 for an early metal's d and 0.7 for a metal's p."}, "notes": ["Our DFT code projects the states on free atoms' orbitals, made orthogonal by Löwdin's method, and our own script averages over energy, so counts and shares are approximate.", "A shell's centre is the mean energy of the middle 80% of its filled states, over all its element's atoms, and its marks are the means around their 10% and 90% points. Its count includes its share of the bonds, so a formally empty shell has one too.", "Energies are from the valence-band top, and states are counted down to −12 eV, or −17 for Pb 6s, Pb 6p, Pu 6d and S 3p. A shell may have gaps between its marks, so its centre is a mean and needn't be a level. Weight in a distant band can pull a mark far out, and the centre too.", "In reality the 5f states of Pu are much changed by spin–orbit coupling and by correlation, which are left out, so their figures are only a rough guide.", "The shares of the highest filled and the lowest empty state are means over any states that are degenerate with them. Those within 0.3 eV can differ, since a flatter band nearby can outweigh that state.", "The rest of the states lies in shells that aren't named, such as most elements' outer s, or in no orbital, as between the atoms. Most metals' empty p shells aren't projected on, so their neighbours' counts and shares take in part of that weight.", "The d shell of Pu is wide enough to take in part of the neighbours' states, so its weight in the filled states can be too high.", "These states are calculated without spin–orbit coupling, which would split Pb 6p.", "The remaining notes are on the crystal's structure and ground state.", "A partly filled 5f shell has several states in r²SCAN, and a calculation can end in one that is up to 0.1 eV per atom above the lowest, with another gap and another ranking of the magnetic orders. An order of the 5f electrons can distort a crystal far more here than it really does: in our tests it strained a cubic one by 3.5%.", "r²SCAN puts the filled 5f levels of plutonium too high and the empty ones too low, so the real gap may be much wider than r²SCAN's.", "The ground state's two gaps alone don't show whether spin–orbit coupling has inverted the bands.", "With spin–orbit coupling a gap in r²SCAN is usually too narrow, unless the bands are inverted, so it needn't be nearer the real one than the gap without.", "r²SCAN can choose the wrong magnetic order, or give one to a crystal that really has none."], "caution": "The crystal's structure or ground state is in some doubt; see the notes after the results.", "values": {"filled_shells": {"Pb 6s": {"electrons_per_atom": 1.9, "centre_eV": -8.08, "lower_mark_eV": -9.9, "upper_mark_eV": -3.0}, "Pb 6p": {"electrons_per_atom": 1.4, "centre_eV": null, "lower_mark_eV": null, "upper_mark_eV": -1.8}, "Cu 3d": {"electrons_per_atom": 9.7, "centre_eV": -2.57, "lower_mark_eV": -4.2, "upper_mark_eV": -1.4}, "Pu 6d": {"electrons_per_atom": 2.2, "centre_eV": null, "lower_mark_eV": null, "upper_mark_eV": -1.8}, "Pu 5f": {"electrons_per_atom": 5.4, "centre_eV": -0.82, "lower_mark_eV": -2.3, "upper_mark_eV": -0.2}, "S 3p": {"electrons_per_atom": 4.6, "centre_eV": -3.55, "lower_mark_eV": -5.3, "upper_mark_eV": -1.5}}, "shares_within_0.3_eV_of_the_valence_band_top_percent": {"Pu 5f": 91, "S 3p": 5, "Cu 3d": 2, "Pb 6p": 1, "Pu 6d": 1, "the rest": 1}, "shares_within_0.3_eV_of_the_conduction_band_bottom_percent": {"Pu 5f": 84, "S 3p": 5, "Pu 6d": 4, "Pb 6p": 3, "Cu 3d": 1, "the rest": 3}, "shares_of_the_highest_filled_state_percent": {"Pu 5f": 79, "S 3p": 16, "Pb 6p": 3, "the rest": 2}, "shares_of_the_lowest_empty_state_percent": {"Pu 5f": 88, "Pb 6p": 7, "S 3p": 3, "Cu 3d": 1, "the rest": 1}, "other_spins_edge_below_the_valence_band_top_eV": 0.83, "other_spins_edge_above_the_conduction_band_bottom_eV": 0.78, "top_and_bottom_have_opposite_spins": false}, "structure": {"cell": {"a": 4.001, "b": 10.538, "c": 6.78, "beta": 107.04}, "sites": [["Pb", "2e", 0.3144, 0.25, 0.4896], ["Cu", "2e", 0.5284, 0.25, 0.0572], ["Pu", "2a", 0, 0, 0], ["S", "2e", 0.9225, 0.25, 0.8544], ["S", "4f", 0.365, 0.5752, 0.7256]], "relaxed_in": "r²SCAN", "starting_structure": "a calculated one from the Alexandria database"}, "ground_state": {"method": "r²SCAN", "program": "our DFT code", "energy_above_hull_meV_per_atom": 15, "magnetic_order": "ferromagnetic", "kind_of_order_is_decided_in_this_method": false}, "notes_on_the_results": {"notes": ["Part of Pb 6p lies far down, among the s bands, which pull its lower mark down to −12.4 eV, and can pull its centre too, which comes out at −4.85 eV, so neither is given as a value.", "Part of Pu 6d lies far down, among the s bands, which pull its lower mark down to −13.5 eV, and can pull its centre too, which comes out at −5.63 eV, so neither is given as a value.", "The remaining notes are on the crystal's structure and ground state.", "The crystal's relaxation began in space group Cmcm with 12 atoms in the primitive cell, and didn't keep that symmetry.", "The ground state's moments on plutonium are the spins alone, without the orbital moments that spin–orbit coupling brings. The real moments on plutonium, and their order, may be quite different, or they may vanish.", "The magnetic order is undecided, since an order that lay near or below parallel spins in rougher runs has no final run on this structure.", "The gap depends on the magnetic order: on the k-points of the final runs in r²SCAN, an order with opposed spins at +6.6 meV per Pu has a gap about 0.3 eV wider than the given order's."]}, "run_times": {"this_property": ["Our DFT code, r²SCAN single point with density of states (24 atoms, 60 k-points, 432-point k-mesh for the density of states, spin-polarised): 5.6 min on 16 vCPUs (Intel Xeon)."]}}